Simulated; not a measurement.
{"reaction": "[WO₃(OH)]⁻ + C₆H₆O₂ ⇌ [WO₂(C₆H₄O₂)(OH)(H₂O)]⁻", "what": "Exchange of hydroxide, oxide or water for C₆H₆O₂, to give W(VI) with 1 × catecholate, at a net charge of −1", "ligand": {"name": "catecholate", "as_a_neutral_molecule": "C₆H₆O₂", "SMILES_without_its_movable_protons,_and_with_its_donors_numbered": "[O-:1]c1ccccc1[O-:2]"}, "about": "An equilibrium in water at 25 °C and infinite dilution, of the sort that decides what wet etches, cleans and polishes dissolve and keep in solution. A complex here has one central atom, and is given in its lowest form found, with whatever number of bound waters that has. Ions and ligands are crossed to fill series, so many of these species would really precipitate, polymerise or react further, or form too slowly to be seen, and none of that is considered.", "series": ["Exchange of hydroxide, oxide or water for C₆H₆O₂, to give M(VI) with 1 × catecholate, at a net charge of −1", "Exchange of hydroxide, oxide or water for L, with a charge of 0, to give W(VI) with 1 × L, at a net charge of −1", "Exchange of hydroxide, oxide or water for C₆H₆O₂, to give W(VI) with n × catecholate, at a net charge of −1", "Exchange of hydroxide, oxide or water for C₆H₆O₂, to give W(VI) with 1 × catecholate, at a net charge of q"], "method": {"solvent": "There are two models of the water, both inside a continuum. The fuller one gives each solute 12 explicit outer waters, beyond any that are bound to its centre. The other has no outer waters. The continuum has no hydrogen bonds, and hydrates small or highly charged ions too weakly, so without outer waters a reaction that neutralises charge is often too favourable by many powers of ten.", "structures": "The learned potential OrbMol-v2, with a cheap continuum and corrections from DFT, searched the number of bound waters, the donors, the protons' places, the shape and the conformation. The lowest forms were then relaxed in B3LYP-D4 by PySCF, in C-PCM water with SMD's radii, with def2-SVP on H to F, def2-TZVP on heavier atoms (less the main groups' f functions), and diffuse functions on N, chalcogens and halogens. They were ranked by their free energy in ωB97M-V, the main method, less 8 kJ/mol for each bound water, which is our estimate of its gain from outer waters. The lowest was given outer waters, as were any close second and any likely form with one or two more bound waters, which may last only among outer ones. The lowest of those was then taken, by that method and the potential's vibrations, or by DFT's own where those were in doubt. It's used in every method. The model with no outer waters uses the form from which that cluster was begun, which needn't be its own lowest. Except under its clusters, a species is described below as it is with no outer waters.", "outer_waters": "The learned potential searched about 250 arrangements of the outer waters on that form, and B3LYP-D4 relaxed the whole of the likeliest cluster in which the solute keeps its protons and ligands. Its vibrations are from one-sided differences of DFT's forces, less the potential's estimate of their anharmonic error. A solute X has the chemical potential of X(H₂O)₁₂, less that of (H₂O)₁₂ at a twelfth of the liquid's concentration. One minimum so stands for the liquid's many arrangements. Bound waters may come off as it relaxes, which leaves more than 12 outer ones, and those further ones are subtracted at water's own chemical potential. The solute's conformation isn't searched again among the waters, so it may keep an inner hydrogen bond that they would really open. A free ligand, or an ion with only water's ligands, usually has the mean of two or three independent searches. Any CCSD(T) value with outer waters is ωB97M-V's, plus what CCSD(T) changes in the reaction without them, in which each proton is for this counted as H₃O⁺ less H₂O. There is none if a species has another form among the waters.", "free_energies": "All methods share the terms for nuclear motion: a rigid rotor with B3LYP-D4's unscaled harmonic vibrations, from differences of its forces, with Grimme's free-rotor entropy for modes under about 100 cm⁻¹. Small imaginary wavenumbers, which waters' nearly free turns often give, count as real. The terms include the spin's multiplicity and the symmetry number, which for a complex and its clusters is that of its donors on the nearest ideal polyhedron, halved if it's chiral and its ligand isn't. A linear complex has the whole molecule's, if that is larger. Other forms, conformers and orbital degeneracy aren't counted. Solutes are at 1 mol/L, and water is the pure liquid.", "stand_ins": "So it searched again, with a closed-shell element standing in for the centre, for the forms and outer waters of [WO₃(OH)]⁻, and for the forms and outer waters of [WO₂(C₆H₄O₂)(OH)(H₂O)]⁻. DFT relaxed both results with the real element, and the second was taken if it was clearly lower or a new form.", "energies": "Final energies are single points by PySCF, in the def2-TZVPD basis with density fitting, in SMD's continuum of water at 25 °C, with SMD18's radii for Br and I and at least 2 Å for each metal. Elements past Kr have def2's scalar-relativistic core potentials, and there is no other relativity, no spin–orbit coupling and no counterpoise correction. The second continuum is C-PCM, with 1.2 times the van der Waals radii (1.32 Å for H, and at least 2.4 Å for metals) and no surface tensions. The values in a vacuum are on the same structures. There most ions with two or more negative charges don't bind their last electrons, which only the basis holds in. CCSD(T) is a composite estimate of its basis limit in a vacuum, with ωB97M-V's solvation energy added: Hartree–Fock in quadruple zeta, MP2's correlation extrapolated from triple and quadruple zeta (both by PySCF), and Psi4's DLPNO-CCSD(T) less its local MP2 in triple zeta, with its normal cut-offs, but for a tight one on pairs and looser ones on triples. The bases are jun-cc-pV(n+d)Z for H, B to F and Al to Cl, cc-pwCVnZ for the d block, and aug-cc-pwCVnZ less its highest diffuse shell for the heavier p block, with core potentials from Cu on. The d block's outer cores and the heavier p block's d shells are correlated, and other cores are frozen. On 14 small reactions of ours, the local approximation was 0.014 eV (0.6% of their mean size) from canonical CCSD(T) on average, and at most 0.04 eV (3%), and bound every complex a little too weakly. ωB97M-V was repeated in def2-QZVPPD, as a check of the basis. Psi4 repeated ωB97M-V as a second code, with PCMSolver's IEF-PCM on the same spheres, in the median of five tilings. It began from PySCF's orbitals in a small basis, and took from PySCF SMD's surface tensions and any core potentials' integrals. The local approximation can err more for a metal's oxo ions than for other species. On seven such reactions it was within 0.04 eV of canonical CCSD(T) for four, and off by 1.0, 2.2 and 2.3 powers of ten for the rest, the last being for HMnO₄'s pKa with no outer waters, which it puts at −2.0 against the canonical −4.3 (about 50% off).", "water": "With outer waters, a water molecule's chemical potential is the step from (H₂O)₁₂ to (H₂O)₁₃, by the means of about 16 searches of each. Without them, it's that of one molecule in the continuum, at 55.34 mol/L.", "properties": "Charges, spins and Wiberg's bond orders are of ωB97M-V's orbitals in SMD, in intrinsic atomic orbitals that are built on the free atoms' Hartree–Fock orbitals. The frontier levels are that calculation's too, where the lowest empty one is often a diffuse state, and the dipole is about the centre of mass.", "tests": "Of 464 species that were searched again with twice the starts, 13 came out over 14 kJ/mol lower with outer waters, which is 2.5 powers of ten in a constant, and 13 as much higher. The largest fall was 25 kJ/mol. Of 925 searches of outer waters on ions that had several, 1 ended over 25 kJ/mol above their middle one, or the lower of two. Such a stray is left out, but wouldn't be noticed in a complex with a ligand, which nearly always has only one. In 189 reactions with no outer waters, ωB97M-V/def2-QZVPPD was 2.9 kJ/mol from the main method on average (4.2% of their free energies' mean size). In 189 reactions with no outer waters, ωB97M-V by Psi4 was 0.9 kJ/mol from the main method on average (1.3% of their free energies' mean size).", "runs": "The runs below include those on rival forms, whose warnings needn't apply to the forms that are used."}, "results": [{"model": "with 12 outer waters", "equation": "[WO₃(OH)]⁻ + C₆H₆O₂ ⇌ [WO₂(C₆H₄O₂)(OH)(H₂O)]⁻", "known_error": "We found too few measured constants of this sort to check it. As a rough guide, this is the check of our binding constants. Against 553 binding constants that were measured, or follow from measured constants, ωB97M-V's values with 12 outer waters were 2.5 powers of ten off on average (50% of their mean size), with a mean error of +1.8.", "scatter": "Independent searches of one solute's outer waters scatter by about 6 kJ/mol, which here is a standard deviation of about 1.4 in the value.", "log₁₀ K of exchange": {"ωB97M-V": 7.3, "PBE0-D3(BJ)": 4.9, "r²SCAN-D4": 7.6, "CCSD(T)": 6.7}, "agreement": "The 4 methods agree in sign, and span 2.7, or 37% of ωB97M-V's value. They share the structures and the model of the water, whose errors aren't in that spread."}, {"model": "with no outer waters", "equation": "[WO₃(OH)]⁻ + C₆H₆O₂ ⇌ [WO₂(C₆H₄O₂)(OH)(H₂O)]⁻", "known_error": "We found too few measured constants of this sort to check it. As a rough guide, this is the check of our binding constants. Against 553 binding constants that were measured, or follow from measured constants, ωB97M-V's values with no outer waters were 9.3 powers of ten off on average (185% of their mean size), with a mean error of +9.3.", "log₁₀ K of exchange": {"ωB97M-V": 4.0, "PBE0-D3(BJ)": 3.0, "r²SCAN-D4": 5.1, "LC-ωPBE-D3(BJ)": 3.9, "CCSD(T)": 3.4}, "agreement": "The 5 methods agree in sign, and span 2.1, or 52% of ωB97M-V's value. They share the structures and the model of the water, whose errors aren't in that spread.", "in_another_continuum": {"ωB97M-V in C-PCM": 6.9}, "repeats": {"ωB97M-V": 3.99, "ωB97M-V/def2-QZVPPD": 3.62, "ωB97M-V by Psi4": 4.0}}], "free_energy's_parts_kJ_per_mol": {"ωB97M-V energy in a vacuum": -115.5, "ωB97M-V SMD solvation": 46.9, "B3LYP-D4 nuclear motion, with spin and symmetry": 45.7, "total with no outer waters": -22.8, "ωB97M-V change to the model with outer waters": -18.7, "total with 12 outer waters": -41.5}, "species": [{"species": "[WO₃(OH)]⁻", "spin": "singlet", "coordination_number": 4, "shape": "tetrahedral", "bonds_to_the_centre": [{"donor": "O", "B3LYP-D4_lengths_Å": [1.763, 1.764, 1.764], "ωB97M-V_bond_orders": [1.48, 1.46, 1.46]}, {"donor": "OH", "B3LYP-D4_lengths_Å": [1.92], "ωB97M-V_bond_orders": [0.77]}], "ωB97M-V_charges_e": {"W": 2.06, "O, on average": -0.88, "OH": -0.44}, "most_positive_proton": {"on": "O", "ωB97M-V_charge_e": 0.421, "B3LYP-D4_bond_length_Å": 0.972}, "ωB97M-V_levels_eV": {"highest filled": -10.281, "lowest empty": 0.87}, "ωB97M-V_dipole_D": 5.67, "ωB97M-V_SMD_solvation_energy_kJ_per_mol": -296.2, "CCSD_T1_diagnostic": 0.0234, "B3LYP-D4_zero_point_energy_kJ_per_mol": 54.7, "symmetry_number": 3, "searched": {"relaxations by the learned potential": 528, "constitutions ranked by DFT": 26, "forms that DFT began to relax": 17}, "other_forms": [{"form": "[WO₂(OH)₃]⁻", "spin": "singlet", "shape": "trigonal bipyramidal", "donors": {"O": 2, "OH": 3}, "free_energy_above_it_with_no_outer_waters_kJ_per_mol": {"ωB97M-V": 18.7, "PBE0-D3(BJ)": 23.8, "r²SCAN-D4": 16.5, "LC-ωPBE-D3(BJ)": 19.2}}, {"form": "[WO₂(OH)₃(H₂O)]⁻", "spin": "singlet", "shape": "octahedral", "donors": {"O": 2, "OH": 3, "H₂O": 1}, "free_energy_above_it_with_no_outer_waters_kJ_per_mol": {"ωB97M-V": 30.1, "PBE0-D3(BJ)": 40.4, "r²SCAN-D4": 26.9, "LC-ωPBE-D3(BJ)": 34.2}}], "forms_compared_with_outer_waters": {"about": "Each is from its own search, and as DFT left it. Their free energies are by ωB97M-V and the learned potential's vibrations, and are unsure by about 10 kJ/mol. ", "forms": [{"form": "[WO₃(OH)]⁻", "spin": "singlet", "shape": "tetrahedral", "donors": {"O": 3, "OH": 1}, "free_energy_kJ_per_mol": 0}, {"form": "[WO₂(OH)₃(H₂O)]⁻", "spin": "singlet", "shape": "octahedral", "donors": {"O": 2, "OH": 3, "H₂O": 1}, "free_energy_kJ_per_mol": 12}]}, "its_clusters_with_outer_waters": [{"hydrogen_bonds_given_to_the_outer_waters": 1, "hydrogen_bonds_taken_from_them": 6, "ωB97M-V_charge_on_them_e": -0.22, "B3LYP-D4_bonds_to_the_centre_Å": {"O": [1.767, 1.769, 1.77], "OH": [1.892]}, "ωB97M-V_chemical_potential_less_that_with_no_outer_waters_kJ_per_mol": 5.7}, {"hydrogen_bonds_given_to_the_outer_waters": 1, "hydrogen_bonds_taken_from_them": 7, "ωB97M-V_charge_on_them_e": -0.25, "B3LYP-D4_bonds_to_the_centre_Å": {"O": [1.768, 1.771, 1.773], "OH": [1.878]}, "ωB97M-V_chemical_potential_less_that_with_no_outer_waters_kJ_per_mol": -3.4}]}, {"species": "C₆H₆O₂", "spin": "singlet", "the_ligands'_movable_protons_are_on": {"phenolic O": 2}, "most_positive_proton": {"on": "O", "ωB97M-V_charge_e": 0.426, "B3LYP-D4_bond_length_Å": 0.97}, "ωB97M-V_most_negative_donor's_charge_e": -0.57, "ωB97M-V_levels_eV": {"highest filled": -8.312, "lowest empty": 1.026}, "ωB97M-V_dipole_D": 3.54, "ωB97M-V_SMD_solvation_energy_kJ_per_mol": -33.1, "CCSD_T1_diagnostic": 0.0114, "B3LYP-D4_zero_point_energy_kJ_per_mol": 284.4, "symmetry_number": 1, "searched": {"relaxations by the learned potential": 132, "constitutions ranked by DFT": 1, "forms that DFT began to relax": 2}, "its_clusters_with_outer_waters": [{"hydrogen_bonds_given_to_the_outer_waters": 2, "hydrogen_bonds_taken_from_them": 3, "ωB97M-V_charge_on_them_e": 0.05, "ωB97M-V_chemical_potential_less_that_with_no_outer_waters_kJ_per_mol": 5.6}, {"hydrogen_bonds_given_to_the_outer_waters": 2, "hydrogen_bonds_taken_from_them": 3, "ωB97M-V_charge_on_them_e": 0.03, "ωB97M-V_chemical_potential_less_that_with_no_outer_waters_kJ_per_mol": 10.7}, {"hydrogen_bonds_given_to_the_outer_waters": 2, "hydrogen_bonds_taken_from_them": 3, "ωB97M-V_charge_on_them_e": 0.04, "ωB97M-V_chemical_potential_less_that_with_no_outer_waters_kJ_per_mol": 4.7}]}, {"species": "[WO₂(C₆H₄O₂)(OH)(H₂O)]⁻", "spin": "singlet", "coordination_number": 6, "shape": "distorted octahedral", "opposite_each_other": ["H₂O and O", "O and phenolic O of C₆H₄O₂", "OH and phenolic O of C₆H₄O₂"], "bonds_to_the_centre": [{"donor": "phenolic O of C₆H₄O₂", "B3LYP-D4_lengths_Å": [2.0, 2.098], "ωB97M-V_bond_orders": [0.63, 0.46]}, {"donor": "O", "B3LYP-D4_lengths_Å": [1.746, 1.756], "ωB97M-V_bond_orders": [1.6, 1.58]}, {"donor": "OH", "B3LYP-D4_lengths_Å": [1.938], "ωB97M-V_bond_orders": [0.77]}, {"donor": "H₂O", "B3LYP-D4_lengths_Å": [2.502], "ωB97M-V_bond_orders": [0.14]}], "ωB97M-V_charges_e": {"W": 2.04, "C₆H₄O₂": -1.16, "OH": -0.44, "O, on average": -0.77, "H₂O": 0.1}, "most_positive_proton": {"on": "O", "ωB97M-V_charge_e": 0.426, "B3LYP-D4_bond_length_Å": 0.97}, "ωB97M-V_levels_eV": {"highest filled": -7.798, "lowest empty": 0.865}, "ωB97M-V_dipole_D": 8.86, "ωB97M-V_SMD_solvation_energy_kJ_per_mol": -282.3, "CCSD_T1_diagnostic": 0.019, "B3LYP-D4_zero_point_energy_kJ_per_mol": 341.5, "symmetry_number": 0.5, "searched": {"relaxations by the learned potential": 528, "constitutions ranked by DFT": 55, "forms that DFT began to relax": 20}, "other_forms": [{"form": "[WO₂(C₆H₄O₂)(OH)]⁻", "spin": "singlet", "shape": "trigonal bipyramidal", "donors": {"phenolic O of C₆H₄O₂": 2, "O": 2, "OH": 1}, "free_energy_above_it_with_no_outer_waters_kJ_per_mol": {"ωB97M-V": -2.8, "PBE0-D3(BJ)": -8.3, "r²SCAN-D4": -1.4, "LC-ωPBE-D3(BJ)": -6.6}}], "B3LYP-D4_harmonic_wavenumbers_cm⁻¹": "47 87 99 114 154 157 164 196 224 237 244 256 271 295 343 353 400 461 506 532 567 578 588 611 645 701 758 762 830 856 872 883 930 949 992 1034 1106 1145 1222 1281 1291 1380 1482 1511 1575 1630 1636 3174 3183 3191 3198 3757 3795 3835", "B3LYP-D4_atoms_Å": "W 0.000 0.000 0.000; O 0.923 -0.138 -1.769; C 1.012 -1.341 -2.384; C 1.647 -1.566 -3.602; C 1.652 -2.868 -4.130; C 1.025 -3.914 -3.444; C 0.381 -3.684 -2.217; C 0.378 -2.393 -1.684; O -0.189 -2.023 -0.524; H 2.129 -0.737 -4.127; H 2.149 -3.060 -5.084; H 1.034 -4.923 -3.863; H -0.112 -4.495 -1.675; O -1.405 -0.462 1.252; O -0.329 1.716 -0.174; O 1.405 -0.077 1.035; O -1.942 -0.084 -1.576; H -1.572 -1.404 1.409; H -2.614 0.579 -1.354; H -2.406 -0.936 -1.542", "its_clusters_with_outer_waters": [{"hydrogen_bonds_given_to_the_outer_waters": 3, "hydrogen_bonds_taken_from_them": 5, "ωB97M-V_charge_on_them_e": -0.09, "B3LYP-D4_bonds_to_the_centre_Å": {"phenolic O of C₆H₄O₂": [2.0, 2.11], "O": [1.744, 1.766], "OH": [1.941], "H₂O": [2.372]}, "ωB97M-V_chemical_potential_less_that_with_no_outer_waters_kJ_per_mol": -10.5}], "the_first_cluster's_B3LYP-D4_atoms_Å": "W 0.000 0.000 0.000; O 0.318 -0.598 -1.881; C 0.287 -1.913 -2.189; C 0.439 -2.433 -3.471; C 0.355 -3.825 -3.646; C 0.125 -4.668 -2.552; C -0.025 -4.140 -1.258; C 0.056 -2.759 -1.081; O -0.078 -2.107 0.083; H 0.611 -1.762 -4.315; H 0.469 -4.249 -4.647; H 0.061 -5.748 -2.702; H -0.210 -4.789 -0.399; O -0.824 -0.127 1.753; O -0.457 1.620 -0.534; O 1.646 0.208 0.537; O -2.234 -0.458 -0.653; H -1.501 -0.838 1.907; H -2.888 0.223 -0.340; H -2.633 -1.334 -0.428; O -1.447 2.054 -3.085; H -1.708 1.156 -3.370; H -1.057 1.915 -2.191; O 0.875 -0.958 3.766; H 0.293 -0.545 3.085; H 0.433 -0.779 4.610; O -2.616 -0.634 -3.393; H -3.516 -0.248 -3.517; H -2.446 -0.545 -2.426; O -2.494 -2.213 2.316; H -2.812 -2.536 1.448; H -1.699 -2.761 2.520; O -3.977 1.407 0.231; H -3.568 1.621 1.114; H -4.846 1.028 0.431; O -4.000 2.746 -2.218; H -3.993 2.375 -1.308; H -3.080 2.595 -2.543; O 0.018 -3.364 2.511; H 0.397 -2.649 3.067; H 0.061 -2.987 1.598; O -3.826 -0.404 3.937; H -4.781 -0.526 3.834; H -3.416 -1.108 3.383; O -2.968 -3.353 -2.928; H -2.108 -3.784 -3.069; H -2.828 -2.414 -3.204; O -5.057 0.662 -3.655; H -5.768 0.254 -3.138; H -4.770 1.449 -3.123; O -3.422 -2.900 -0.281; H -3.234 -3.161 -1.223; H -4.386 -2.801 -0.238; O -2.700 1.753 2.583; H -3.174 1.086 3.133; H -1.908 1.252 2.285"}], "run_times": ["a search by a learned potential (OrbMol-v2, with a cheap continuum), with single points by B3LYP-D4 in C-PCM water in PySCF, 4 runs (3 to 26 atoms): 18 to 564 s each on 8 vCPUs (AMD EPYC, Intel Xeon).", "relaxation of the likeliest forms by B3LYP-D4 in C-PCM water, in PySCF, 3 runs (3 to 14 atoms): 17 to 151 s each on 4 vCPUs (AMD EPYC).", "a search by a learned potential (OrbMol-v2, with a cheap continuum), with single points and forces by B3LYP-D4 in C-PCM water in PySCF, 2 runs (15 to 26 atoms): 215 to 1,295 s each on 8 vCPUs (AMD EPYC, Intel Xeon).", "relaxation of the likeliest forms by B3LYP-D4 in C-PCM water, in PySCF, 6 runs (12 to 23 atoms): 144 to 715 s each on 8 vCPUs (AMD EPYC, Intel Xeon).", "a search by a learned potential (OrbMol-v2, with a cheap continuum and a closed-shell stand-in for the centre), with single points by B3LYP-D4 in C-PCM water in PySCF (15 atoms): 76 s on 8 vCPUs (AMD EPYC).", "a search by a learned potential (OrbMol-v2, with a cheap continuum and a closed-shell stand-in for the centre), with single points and forces by B3LYP-D4 in C-PCM water in PySCF, 2 runs (15 to 26 atoms): 191 to 1,159 s each on 8 vCPUs (AMD EPYC).", "vibrations by B3LYP-D4 in C-PCM water, in PySCF, 5 runs (3 to 14 atoms): 5 to 352 s each on 4 vCPUs (AMD EPYC).", "def2-TZVPD single points in PySCF, in four functionals in SMD water, and in ωB97M-V also in C-PCM and a vacuum, 12 runs (3 to 20 atoms): 11 to 843 s each on 4 vCPUs (AMD EPYC).", "a search for forms with more bound waters by a learned potential (OrbMol-v2, with a cheap continuum), with single points by B3LYP-D4 in C-PCM water in PySCF, 2 runs (15 to 23 atoms): 35 to 80 s each on 8 vCPUs (AMD EPYC).", "a search of outer waters by a learned potential (OrbMol-v2, with a cheap continuum), 9 runs (42 to 56 atoms): 516 to 1,362 s each on 32 vCPUs (AMD EPYC, Intel Xeon).", "relaxation with outer waters by B3LYP-D4 in C-PCM water, in PySCF, 15 runs (42 to 56 atoms): 470 to 2,275 s each on 16 vCPUs (AMD EPYC, Intel Xeon).", "a search of outer waters by a learned potential (OrbMol-v2, with a cheap continuum), with a closed-shell stand-in for the centre, 6 runs (42 to 56 atoms): 504 to 1,258 s each on 32 vCPUs (AMD EPYC, Intel Xeon).", "def2-TZVPD single points in PySCF, in three functionals in SMD water, 7 runs (42 to 50 atoms): 573 to 1,186 s each on 16 vCPUs (AMD EPYC, Intel Xeon).", "vibrations with outer waters by B3LYP-D4 in C-PCM water, in PySCF, 11 runs (42 to 56 atoms): 1,084 to 2,202 s each on 32 vCPUs (AMD EPYC, Intel Xeon).", "def2-TZVPD single points in PySCF, in four functionals in SMD water, and in ωB97M-V also in C-PCM and a vacuum (23 atoms): 668 s on 8 vCPUs (AMD EPYC).", "vibrations by B3LYP-D4 in C-PCM water, in PySCF, 2 runs (17 to 20 atoms): 303 to 520 s each on 16 vCPUs (AMD EPYC).", "def2-TZVPD single points in PySCF, in three functionals in SMD water, 2 runs (53 to 56 atoms): 956 to 1,635 s each on 32 vCPUs (AMD EPYC, Intel Xeon).", "ωB97M-V/def2-QZVPPD single point in SMD water, in PySCF, 3 runs (3 to 14 atoms): 8 to 199 s each on 4 vCPUs (AMD EPYC, Intel Xeon).", "ωB97M-V/def2-QZVPPD single point in SMD water, in PySCF (20 atoms): 145 s on 16 vCPUs (AMD EPYC)."]}